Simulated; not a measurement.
{"formula": "LiWP2O7", "space_group": "P2_1", "property": "magnetic ground state among collinear orders", "method": {"name": "r²SCAN+U (U = 3 eV on W)", "program": "dft", "known_error": "On oxides and halides with a U in our tests, it told rightly whether a magnet has a net moment or is an antiferromagnet in 158 of 184, missed measured ordered moments by 0.3 μB on average, and gave an order to 10 of 11 that really have none. Its competing phases and elements may have used any of our builds. Put on one zero, their energies agreed within 0.13 meV per atom in nine of ten, but about one magnetic run in fifty ended in another state."}, "notes": ["The moments are spins alone, and a site's is that within a sphere whose radius is about 0.4 of its atom's shortest bond. That holds only a third to three quarters of a 4d or 5d ion's spin.", "The values with spin–orbit coupling rest on a further run, with no atom moved and the spins started along c. All the others leave it out.", "The gap in r²SCAN+U may be too narrow, but a U on Mo or W can also open a gap in a crystal that is really a metal.", "The magnetic orders were compared without spin–orbit coupling, which is strong on W, and can change which is lowest."], "caution": "Some of these results are doubtful; see the notes after them.", "structure": {"cell": {"a": 4.905, "b": 8.5, "c": 7.057, "beta": 108.72}, "sites": [["Li", "2a", 0.1862, 0, 0.1676], ["W", "2a", 0.2094, 0.3543, 0.2246], ["P", "2a", 0.2096, 0.0683, 0.5798], ["P", "2a", 0.4045, 0.6766, 0.0346], ["O", "2a", 0.0544, 0.5382, 0.3607], ["O", "2a", 0.1389, 0.1505, 0.3787], ["O", "2a", 0.2093, 0.8204, 0.9956], ["O", "2a", 0.2353, 0.5235, 0.01], ["O", "2a", 0.3832, 0.9202, 0.5816], ["O", "2a", 0.3929, 0.1733, 0.0892], ["O", "2a", 0.4074, 0.1947, 0.7356]], "relaxed_in": "r²SCAN+U (U = 3 eV on W)", "starting_structure": "a calculated one from the Alexandria database"}, "values": {"magnetic_order": "ferromagnetic", "kind_of_order_is_decided_in_this_method": false, "net_moment_μB_per_formula_unit": 3.0, "magnetisation_T": 0.25, "site_moments_μB": {"W": 1.52}, "with_spin_orbit": {"sizes_of_spin_moments_μB": {"W": 1.5}, "net_spin_moment_μB_per_formula_unit": 2.96}, "without_it_on_the_same_k_points": {"sizes_of_spin_moments_μB": {"W": 1.52}, "net_spin_moment_μB_per_formula_unit": 3.0}, "list_of_orders": [{"order": "spins opposed in all of the W–W pairs at 4.91 Å, all at 5.31 Å, all at 5.85 Å and all at 7.06 Å", "energy_meV_per_magnetic_atom": -0.7}, {"order": "spins opposed in none of the W–W pairs at 4.91 Å, none at 5.31 Å, all at 5.85 Å and all at 7.06 Å", "energy_meV_per_magnetic_atom": -0.2}, {"order": "parallel spins", "energy_meV_per_magnetic_atom": 0}, {"order": "spins opposed in none of the W–W pairs at 4.91 Å, half at 5.31 Å, half at 5.85 Å and none at 7.06 Å", "energy_meV_per_magnetic_atom": 0.2}]}, "ground_state": {"method": "r²SCAN+U", "program": "dft", "energy_above_hull_meV_per_atom": 6}, "notes_on_the_results": {"notes": ["By their coarse meshes of k-points, the list's energies can be several meV off.", "The lowest orders that were compared lie within 1 meV per magnetic atom of each other, so in this method the crystal would order only below about 10 K, if at all, unless other pairs of spins couple more strongly.", "The lowest calculated mixture of competing phases rests on the fitted energy of W, with which that metal's compounds are usually off by 0.1 eV for each of its atoms, and seldom by over 0.3. Alloys and other metal-rich compounds of W are left out in r²SCAN+U, and one of them might lower the mixture.", "The magnetic order is undecided, since the lowest states are too close to rank with confidence. One of them has opposed spins and no net moment, and the values are for another.", "No state is clearly lower than this one, of those found from 14 collinear starts. The list's distances and energies, per W, are from rougher runs with fewer k-points, on the structure relaxed from parallel spins. With the full k-points, and relaxed only where that promised a gain, the best other state lies 0.7 meV per W lower. That is so slight that parallel spins are shown by convention. The gap depends on the order: in r²SCAN+U and on the same k-points, another state, with opposed spins and no net moment, has a gap that is 0.20 eV wider. The list leaves out further states, from +0.2 up."]}}